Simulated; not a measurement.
{"formula": "Ge0.733Hg0.267Te", "space_group": "R3m", "property": "random alloy", "of": {"alloy": "Ge1-xHgxTe", "x": 0.267}, "method": {"name": "r²SCAN+rVV10 on a special quasirandom cell of 60 atoms, at 0 K and without the entropy of mixing", "program": "Our DFT code, and icet 4.0 for the arrangement", "known_error": "We have no test on such alloys, and in our tests on eight alloys of two metals, the mixing energy missed the measured or fitted one by 17 meV per atom on average, and by 48 in Cu–Au."}, "notes": ["Neither end member was found to have moments, and the cell was calculated without spin.", "The distances are means over each shared site's 6 nearest atoms.", "Our list of phases has no other structure of this formula, so none was compared."], "caution": "Some of these results are doubtful; see the notes after them.", "values": {"mixing_energy_meV_per_atom": 9.3, "interaction_parameter_eV_per_shared_site": 0.095, "formation_energy_eV_per_atom": -0.041, "density_g_per_cm3": 7.15, "volume_Å3_per_atom": 27.23, "volume_above_vegards_law_percent": -0.2, "mean_nearest_neighbour_distances_Å": {"Ge–Te": 3.0, "Hg–Te": 3.08}}, "structure": {"cell": {"a": 4.197, "c": 10.71}, "sites": [[{"Ge": 0.733, "Hg": 0.267}, "3a", 0, 0, 0], ["Te", "3a", 0, 0, 0.4736]], "relaxed_in": "r²SCAN+rVV10", "starting_structure": "one between the relaxed GeTe and HgTe, both begun in the structure of GeTe, which is a calculated one from the Materials Project"}, "ground_state": {"method": "r²SCAN+rVV10", "program": "our DFT code", "energy_above_hull_meV_per_atom": 52}, "repeats": [{"of": "a random alloy's supercell", "report": ["VASP and our DFT code each calculated the alloy's cell and its end members' again in r²SCAN+rVV10, with the atoms held. The cell had fewer k-points than for its values, whose error the two codes share.", "VASP's mixing energy is 0.3 meV per atom lower, and its forces on the cell differ by up to 0.02 eV/Å."], "run_times": {"this_calculation": ["Our DFT code, r²SCAN+rVV10 single point (60 atoms, 3×3×3 k-mesh): 1.9 min on 16 vCPUs (AMD EPYC).", "Our DFT code, r²SCAN+rVV10 single point, 2 runs (2 atoms): 7 s (9×9×9 k-mesh) and 8 s (16×16×16 k-mesh) on 4 vCPUs (AMD EPYC)."]}}], "notes_on_the_results": {"notes": ["The cell has no gap in r²SCAN+rVV10, so HSE06 wasn't run.", "By a learned potential, HgTe would distort in this structure and gain 65 meV per atom. Its energy and volume leave that out, while the alloy's cell was free to distort, so the mixing energy may be too low, and the departure from Vegard's law may be the distortion's.", "Among measured and predicted phases the hull is of GeTe (R-3m) and HgTe (F-43m), and lies 43 meV per atom below the end members in this structure, from which the mixing energy is taken.", "The mixing energy takes the end members on their usual meshes, and would be 8.5 meV per atom with them on the cell's own k-points. In our tests on small cells of metals, the k-points left errors of up to 4 meV per atom in the mixing energy.", "The structure is the supercell's average, in GeTe's symmetry, and the atoms lie up to 0.23 Å from its sites. A learned potential took the relaxation's first steps, and DFT finished it.", "The formation energy is relative to diamond Ge, solid Hg and trigonal Te."]}, "run_times": {"this_property": ["Our DFT code, r²SCAN+rVV10 single point, 9 runs (2 atoms): from 4 s (196 k-points, spin-polarised) to 35 s (1,920 k-points) on 4 vCPUs, summing to 97 s.", "Our DFT code, r²SCAN+rVV10 single point (60 atoms, 4×4×4 k-mesh): 5.1 min on 16 vCPUs (AMD EPYC).", "Our DFT code, r²SCAN+rVV10 relaxation, 6 runs (2 atoms): from 7 s (7×7×7 k-mesh, 8 steps) to 25 s (12×12×12 k-mesh, 6 steps) on 4 vCPUs, summing to 75 s.", "Our DFT code, r²SCAN+rVV10 relaxation (60 atoms, 3×3×3 k-mesh, 2 steps): 2.0 min on 16 vCPUs (AMD EPYC).", "Our DFT code, r²SCAN+rVV10 single point with band energies, 4 runs (2 atoms): from 7 s (432 k-points, bands at 11 k-points) to 11 s (432 k-points, bands at 249 k-points) on 4 vCPUs, summing to 33 s.", "Our DFT code, r²SCAN+rVV10+SOC single point with band energies (2 atoms, 6×6×6 k-mesh, bands at 10 k-points): 8 s on 4 vCPUs (Intel Xeon Platinum 8259CL).", "The learned potential PET-MAD, first guess at the structure, which DFT may not use (2 atoms): 8 s on 4 vCPUs (AMD EPYC).", "The learned potential PET-MAD, relaxations of the shaken end members, with the choice of their supercell (60 atoms): 1.8 min on 4 vCPUs (Intel Xeon).", "icet and the learned potential PET-MAD, search for a special quasirandom structure, and its relaxation to start DFT from (60 atoms): 35 s on 4 vCPUs (Intel Xeon).", "Our DFT code, r²SCAN+rVV10 relaxation, unconverged (60 atoms, 3×3×3 k-mesh, 6 steps): 7.1 min on 16 vCPUs (AMD EPYC).", "Together these used 4.2 vCPU-hours.", "Of these, the runs added for a random alloy's supercell (methods run: r²SCAN+rVV10, a learned potential) used 4.2 vCPU-hours.", "A calculation may also rest on runs that weren't added for it.", "Its runs, timed or not, include those on its pure end members."]}}